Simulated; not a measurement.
{"formula": "Fe6CoPd12", "space_group": "R-3", "property": "plasma frequency and Fermi velocity", "method": {"name": "r²SCAN", "program": "The DFT code and BoltzTraP2 26.3.1", "known_error": "In our tests on 28 metals, its plasma frequencies missed the measured ones by 13% in the median and were mostly too high, most of all in the magnets Fe and FeSn, at 1.7 and 2.6 times the measured."}, "notes": ["The sums over the Fermi surface are at 300 K, without spin–orbit coupling. The plasma frequency is Drude's, unscreened. All electrons are taken to have one mean free path λ, which isn't calculated. Correlations that make electrons heavier are left out.", "These are the figures of the magnetic order that is given, and can change much with that order.", "The remaining notes are on the crystal's structure and ground state.", "r²SCAN puts the magnetic metals Cr, Fe and Co too low in energy beside many of their compounds, so one that has been made can seem unstable, most of all where that element is among its competing phases.", "r²SCAN can give a metal moments that are too large, or that the real one lacks, and can choose the wrong order."], "caution": "Some of these results are doubtful; see the notes after them.", "structure": {"cell": {"a": 11.828, "c": 6.626}, "sites": [["Fe", "18f", 0.0296, 0.2775, 0.3365], ["Co", "3a", 0, 0, 0], ["Pd", "18f", 0.0094, 0.1397, 0.6648], ["Pd", "18f", 0.0674, 0.5585, 0.6717]], "relaxed_in": "r²SCAN", "starting_structure": "a calculated one from the Alexandria database"}, "values": {"plasma_frequency_eV": 5.11, "rms_fermi_velocity_1e5_m_per_s": 4.77, "resistivity_times_mean_free_path_1e-16_ohm_m2": 13.5, "lowest_plasma_frequency_eV": 5.03, "highest_plasma_frequency_eV": 5.28, "resistivity_times_mean_free_path_along_best_axis_1e-16_ohm_m2": 12.6, "resistivity_times_mean_free_path_along_worst_axis_1e-16_ohm_m2": 14.0, "spin_polarisation_of_current_percent": 83}, "ground_state": {"method": "r²SCAN", "program": "dft", "energy_above_hull_meV_per_atom": 62, "magnetic_order": "ferromagnetic"}, "notes_on_the_results": {"notes": ["The plasma frequency is 5.03 eV in the ab plane and 5.28 along c, with a root mean square of 5.11.", "The resistivity times λ is 14.0 × 10⁻¹⁶ Ω m² in the ab plane and 12.6 along c, with a harmonic mean of 13.5.", "The mean plasma frequency is 4.89 eV for the majority spin and 1.50 eV for the minority spin, which add in squares. In these sums the two spins have 0.13 and 0.49 states per eV and atom, with root-mean-square velocities of 9.99 and 1.57 × 10⁵ m/s. With one relaxation time, the current's spin polarisation is 83%, in favour of the majority spin.", "A check of the slopes at some points suggests that the interpolation makes the plasma frequency about 3% too low."]}, "run_times": {"this_property": ["r²SCAN single point with band energies, 87 runs (19 atoms, 392 k-points, spin-polarised): from 49 s to 4.3 min (both of those: bands at 205 k-points) on 16 vCPUs, summing to 3.8 h.", "BoltzTraP2, band interpolation and Boltzmann transport, 4 runs (19 atoms): from 43 s (20 bands, 60 irreducible k-points) to 73 s (22 bands, 400 irreducible k-points) on 4 vCPUs (AMD EPYC), summing to 3.8 min.", "BoltzTraP2, band interpolation and Boltzmann transport, 2 runs (19 atoms, 22 bands): 65 s (3,299 irreducible k-points) and 7.0 min (10,451 irreducible k-points) on 32 vCPUs (AMD EPYC).", "Together these used 66 vCPU-hours."]}}